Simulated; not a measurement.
{"formula": "CoPt2", "space_group": "Cmcm", "property": "magnetic ground state among collinear orders", "method": {"name": "r²SCAN", "program": "dft", "known_error": "On metals of V to Ni other than oxides and halides in our tests, it told rightly whether a magnet has a net moment or is an antiferromagnet in 82 of 96, made strong magnets' net moments 14% too large on average, and gave moments to 13 of 22 that have no magnetic order. Its competing phases and elements may have used any of our builds. Put on one zero, their energies agreed within 0.13 meV per atom in nine of ten, but about one magnetic run in fifty ended in another state."}, "notes": ["The moments are spins alone, and a site's is that within a sphere whose radius is about 0.4 of its atom's shortest bond.", "A label such as Pt1 counts that element's sites, in the structure's order.", "The values with spin–orbit coupling rest on a further run, with no atom moved and the spins started along c. All the others leave it out.", "Moments that are too large can reverse the polarisation's sign, as they do in iron.", "r²SCAN puts the magnetic metals Cr, Fe and Co too low in energy beside many of their compounds, so one that has been made can seem unstable, most of all where that element is among its competing phases.", "In our tests r²SCAN made most magnetic metals' net moments too large, a few by over half. A weak moment can be several times too large, and even a large one may not be real."], "caution": "Some of these results are doubtful; see the notes after them.", "structure": {"cell": {"a": 2.728, "b": 14.012, "c": 4.453}, "sites": [["Co", "4c", 0, 0.2202, 0.25], ["Pt", "4c", 0, 0.5588, 0.25], ["Pt", "4c", 0, 0.8763, 0.25]], "relaxed_in": "r²SCAN", "starting_structure": "a calculated one from the Alexandria database"}, "values": {"magnetic_order": "ferromagnetic", "kind_of_order_is_decided_in_this_method": true, "net_moment_μB_per_formula_unit": 2.94, "magnetisation_T": 0.8, "site_moments_μB": {"Co": 2.25, "Pt1": 0.38, "Pt2": 0.43}, "spin_polarisation_at_fermi_level_percent": -67, "with_spin_orbit": {"sizes_of_spin_moments_μB": {"Co": 2.23, "Pt": 0.35}, "net_spin_moment_μB_per_formula_unit": 2.8}, "without_it_on_the_same_k_points": {"sizes_of_spin_moments_μB": {"Co": 2.24, "Pt": 0.37}, "net_spin_moment_μB_per_formula_unit": 2.86}, "list_of_orders": [{"order": "parallel spins", "energy_meV_per_magnetic_atom": 0}, {"order": "spins opposed in none of the Co–Co pairs at 2.74 Å, all at 6.56 Å and all at 7.13 Å", "energy_meV_per_magnetic_atom": 12.7}, {"order": "spins opposed in 1/3 of the Co–Co pairs at 2.74 Å, half at 6.56 Å and all at 7.13 Å", "energy_meV_per_magnetic_atom": 82}, {"order": "spins opposed in 1/3 of the Co–Co pairs at 2.74 Å, 1/4 at 6.56 Å and 1/4 at 7.13 Å", "energy_meV_per_magnetic_atom": 82}]}, "ground_state": {"method": "r²SCAN", "program": "dft", "energy_above_hull_meV_per_atom": 114}, "notes_on_the_results": {"notes": ["By their coarse meshes of k-points, the list's energies can be several meV off.", "The polarisation is averaged over about 0.1 eV, and is negative since it favours the minority spin.", "The crystal lies 114 meV per atom above another structure of this formula, one from Alexandria in space group I4/mmm.", "This is the lowest state found from 13 collinear starts. The list's distances and energies, per Co, are from rougher runs with fewer k-points, on the structure relaxed from parallel spins. With the two compared states relaxed and with the full k-points, the best other state lies 6.2 meV per Co higher. The list leaves out further states, from +105 up."]}}